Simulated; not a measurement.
{"formula": "Am2O2(SO4)", "space_group": "C2/c", "property": "electric field gradients and quadrupole couplings", "method": {"name": "r²SCAN", "program": "dft", "known_error": "In our tests on 74 crystals, none a known magnet or with a U, 83 quadrupole couplings lay typically 10% from the measured ones, but small ones can be far off, and in four salts with nearly degenerate d orbitals Fe's Mössbauer splittings were mostly 1.6 to 3 times too large."}, "notes": ["The gradients are for atoms at rest. Vzz is the tensor's principal value of largest size. A coupling is the size of eQVzz/h, for the isotope's tabulated quadrupole moment Q (Stone, IAEA, INDC(NDS)-0833, 2021). A site's number counts its element's sites in the structure's order.", "Spin–orbit coupling is left out, which can move the gradients at and beside Am. In our tests it moved some heavy elements' by next to nothing, and Bi's in Bi₂Se₃ by over half.", "The gradients are those of the magnetic state, whose order, uneven filling of the orbitals or slight distortion can give a site a gradient or an asymmetry that the structure's symmetry forbids. Where it makes a site's atoms differ, the largest is given. An NQR line leaves out the hyperfine field of that order, which would split it.", "The remaining notes are on the crystal's structure and ground state.", "Rough estimates, from structures that learned potentials relaxed, put some other structures of this formula higher, and DFT didn't calculate them.", "Nearly all the compounds of Am from which the hull is built are copies of like elements' compounds, so a missing competing phase is likelier than usual.", "A partly filled 5f shell has several states in r²SCAN, and a calculation can end in one that is up to 0.1 eV per atom above the lowest, with another gap and another ranking of the magnetic orders. In our tests against measurement, r²SCAN bound trivalent americium too weakly, by about 0.8 eV for each Am atom, and tetravalent by 0.4. So it can make americium divalent where it really isn't.", "The ground state's moments on americium are the spins alone, without the orbital moments that spin–orbit coupling brings. In trivalent americium, the usual kind, the orbital moment cancels the spin, so americium may really have no moment.", "r²SCAN can give a metal moments that are too large, or that the real one lacks, and can choose the wrong order."], "caution": "Some of these results are doubtful; see the notes after them.", "values": {"sites": {"Am": {"Vzz_1e21_V_per_m2": null}, "S": {"Vzz_1e21_V_per_m2": 0.61, "asymmetry": 0.19, "isotope": "33S", "quadrupole_coupling_size_MHz": 1.03, "highest_NQR_line_MHz": 0.518}, "O1": {"Vzz_1e21_V_per_m2": 13.2, "asymmetry": 0.32, "Vzz_axis": "towards a neighbouring S", "isotope": "17O", "quadrupole_coupling_size_MHz": 8.17, "highest_NQR_line_MHz": 2.4}, "O2": {"Vzz_1e21_V_per_m2": 13.1, "asymmetry": 0.07, "Vzz_axis": "towards a neighbouring S", "isotope": "17O", "quadrupole_coupling_size_MHz": 8.13, "highest_NQR_line_MHz": 2.44}, "O3": {"Vzz_1e21_V_per_m2": -1.88, "asymmetry": 0.24, "Vzz_axis": "at 46° to its shortest bond (to Am)", "isotope": "17O", "quadrupole_coupling_size_MHz": 1.17, "highest_NQR_line_MHz": 0.346}}}, "structure": {"cell": {"a": 14.134, "b": 4.199, "c": 8.172, "beta": 107.08}, "sites": [["Am", "8f", 0.1678, 0.0082, 0.0838], ["S", "4e", 0, 0.4473, 0.25], ["O", "8f", 0.001, 0.2391, 0.3976], ["O", "8f", 0.0903, 0.3557, 0.7941], ["O", "8f", 0.2467, 0.4845, 0.6234]], "relaxed_in": "r²SCAN", "starting_structure": "a guess, made by putting other elements into another crystal's structure, with its cell estimated from like compounds, by learned potentials and a fit to DFT's volumes"}, "ground_state": {"method": "r²SCAN", "program": "dft", "energy_above_hull_meV_per_atom": 0, "magnetic_order": "ferromagnetic", "kind_of_order_is_decided_in_this_method": false}, "notes_on_the_results": {"notes": ["In 10²¹ V/m², Vzz comes out as +13.2 (asymmetry 0.83) at Am. That isn't given as a value, since the f shell may be partly filled, and this calculation can't be relied on for which of its orbitals are filled.", "By Löwdin's projections, O1's p orbital along the axis of Vzz holds 1.43 electrons, and the two across it 1.77 each on average; O2's p orbital along the axis of Vzz holds 1.43 electrons, and the two across it 1.76 each on average; O3's p orbital along the axis of Vzz holds 1.66 electrons, and the two across it 1.61 each on average. These counts move charge from anions to cations, so they compare only between sites with like neighbours, and to about 0.03 electron. In our tests such counts followed large changes of a gradient, but not always those of about 10%.", "At S, a coarser mesh of k-points may change the gradient by up to a quarter, or by 0.04 × 10²¹ V/m² where it is small.", "Where the asymmetry is near 1, Vzz's sign and axis say little.", "The remaining notes are on the crystal's structure and ground state.", "The magnetic order is undecided, since the lowest states are too close to rank with confidence.", "r²SCAN puts the filled 5f levels of americium too high and the empty ones too low, which can close a gap, and then makes its magnetic order unreliable. Such salts are usually insulators, so the real crystal may well have a gap.", "Spin–orbit coupling takes the ground state's density of states at the Fermi level from 0.12 to 0.21 per eV per atom."]}, "run_times": {"this_property": ["r²SCAN single point with electric field gradients, 2 runs (18 atoms, spin-polarised): 2.4 min (432 k-points) and 4.6 min (864 k-points) on 16 vCPUs (Intel Xeon).", "r²SCAN single point (18 atoms, 432 k-points, spin-polarised): 3.2 min on 16 vCPUs (Intel Xeon).", "Together these used 2.7 vCPU-hours."]}}